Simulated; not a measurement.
{"material": "amorphous SiO₂/largely crystalline HfO₂ with an oxide layer of 50% Rb and 50% Zr", "family": "dipole layers between amorphous silica and largely crystalline hafnia", "design": {"dopant": "Rb", "codopant": "Zr", "share": 50}, "added_cations_1e14_per_cm2": {"Rb": 3.63, "Zr": 3.63}, "method": "Learned potentials made this structure. NEP89 quenched the two films, and PET-MAD relaxed them, and then, with every mass set to 25 u, melted the middle of the stack at 5000 K, held it at 3200 K for 4.5 ps, cooled it to 1400 K in 9 ps and then to 100 K, and relaxed it. r²SCAN at 500 eV (PAW, Γ point, dipole correction) then relaxed it for up to 12 steps, towards 0.12 eV/Å. Atoms tagged 0 stayed where the potentials put them, and those tagged 2 moved as one body. The undoped stacks' and crystalline oxides' values were calculated beforehand in the DFT code, with the same PAW files. A threshold shift is the vacuum step of a blank, which is the same stack with a layer of HfO₂, less this stack's.", "check_against_measurements": "This method missed its check: for six elements, differences between mean shifts were 0.32 V off, where 0.25 was allowed and predicting no change gives 0.44. That supports a large change's direction, and not its size. The other quantities are unchecked. No measured shift was compared for Rb. No measured shift was compared for Zr.", "limits": "There is no silicon channel, gate metal or fixed charge, and the layer was put at the interface by hand. The potentials have no explicit long-range electrostatics. PET-MAD's energies favour large dipoles more than r²SCAN's do, so it probably exaggerates differences between layers. The slab's free faces can set its gap. The melt's height is fixed by an assumed volume for each oxide, which the added thickness mostly repeats.", "note": "This is one small glass. Its step scatters from glass to glass by 0.6 to 1.2 V, depending on the layer, so only the mean of many is a prediction. A state's shares are as the DFT code divides it among the atoms, and another division would give other shares.", "zero_of_the_shifts": "The blank only adds HfO₂ to HfO₂, which should shift nothing, yet its vacuum step lies 0.26 ± 0.05 V from that of the stack with no layer, for an unknown cause. So the zero of these shifts is unsure by about that much, and those from the blank were mostly more negative than the measured ones.", "threshold_shift_of_all_cells_V": {"mean": -1.13, "standard_error": 0.084, "cells": 127, "mean_from_the_stack_with_no_layer": -0.869}, "r2SCAN": {"vacuum_step_hafnia_less_silica_eV": -0.945, "slab_gap_eV": 4.029, "highest_filled_state_shares": {"O": 0.94, "Si": 0.01, "Hf": 0.05, "Rb": 0.0, "Zr": 0.0}, "lowest_empty_state_shares": {"O": 0.43, "Si": 0.0, "Hf": 0.54, "Rb": 0.01, "Zr": 0.02}, "threshold_shift_V": 0.491, "largest_force_left_eV_per_angstrom": 0.084, "dopants": {"Rb": {"effective_coordination_number": 5.78, "oxygen_bond_angstrom": 2.997, "share_of_its_oxygens_on_Si": 0.43, "share_of_its_oxygens_on_Hf": 0.57}, "Zr": {"effective_coordination_number": 4.75, "oxygen_bond_angstrom": 2.049, "share_of_its_oxygens_on_Si": 0.44, "share_of_its_oxygens_on_Hf": 0.44}}, "Si_O_Si_bridges": 43, "oxygens_on_one_Si": 10, "O_O_bonds": 0}, "structure_from_the_learned_potentials": {"cell_angstrom": [10.5, 10.5, 30.0], "elements": "O O Si Si Si O O O Si O O Si O O Si O Si O Si Si O O O O O Si O Si O O O O Si O Si Si O O Si O O O O Si O O O O O O Si O O Si O O O O O O Si O Si O Si Si O O O Si Si O O O O O O O Hf O O Hf O Hf O Hf Hf O Hf O Hf Hf O O Hf O O O Hf O O O O O O Hf O O Hf O O Hf O O Hf O Hf O Hf O Hf Hf Hf O Hf O Hf O O O Hf O O O O O O O O O Hf O O Hf O O Rb Zr Rb Zr O O Rb O O Rb O Zr Zr O O O", "tags": "111000111001100110111010000111100000001000100111101011110011111010111000221111211121221112211211222122211221112111112111122122111212121122111112111111111111111111", "positions_angstrom": [[7.943, 7.75, 9.094], [8.432, 9.408, 11.113], [0.586, 6.904, 11.147], [5.177, 0.056, 7.132], [10.236, 8.836, 7.517], [8.065, 0.122, 8.831], [3.279, 3.697, 12.324], [1.128, 0.421, 10.752], [6.074, 1.0, 12.568], [1.141, 4.42, 7.911], [4.697, 5.555, 5.951], [2.576, 3.448, 10.859], [7.684, 0.8, 12.854], [2.021, 5.082, 5.546], [1.091, 3.98, 6.345], [0.953, 8.409, 11.569], [7.378, 8.575, 15.094], [6.965, 6.523, 7.094], [8.592, 9.198, 9.531], [5.773, 5.106, 9.874], [1.227, 6.456, 9.719], [5.476, 10.496, 8.694], [7.398, 5.388, 9.956], [4.266, 1.364, 6.732], [8.49, 2.088, 7.102], [3.159, 6.142, 6.077], [2.283, 10.496, 5.761], [5.12, 10.212, 10.207], [4.516, 7.623, 12.797], [3.199, 2.065, 10.352], [4.992, 6.443, 10.355], [9.384, 10.019, 6.721], [2.674, 8.983, 6.275], [4.204, 9.258, 6.852], [2.622, 1.268, 6.745], [8.585, 3.684, 6.758], [8.774, 4.814, 7.938], [2.877, 6.382, 7.664], [2.447, 0.728, 9.872], [6.706, 0.15, 6.525], [2.934, 7.616, 5.393], [1.292, 8.655, 7.106], [2.164, 10.182, 13.103], [8.154, 0.487, 7.252], [1.854, 2.555, 6.166], [9.472, 6.758, 10.955], [2.974, 4.576, 9.753], [5.294, 10.258, 13.158], [5.533, 4.032, 11.081], [9.471, 7.399, 7.325], [4.895, 3.802, 12.563], [7.084, 4.106, 6.167], [6.956, 6.842, 12.053], [8.556, 9.942, 12.606], [5.772, 0.978, 10.981], [8.18, 8.779, 13.685], [10.009, 3.853, 5.912], [5.543, 4.683, 8.314], [5.751, 8.853, 10.768], [0.961, 5.944, 12.4], [8.109, 5.968, 11.315], [5.026, 4.872, 13.765], [0.98, 9.95, 12.043], [2.164, 1.002, 8.304], [5.506, 7.459, 11.543], [2.068, 5.464, 8.727], [1.0, 3.314, 11.104], [3.495, 10.046, 10.247], [5.589, 2.444, 13.161], [8.352, 6.4, 7.957], [6.032, 5.204, 6.841], [10.206, 9.215, 9.098], [9.437, 3.37, 22.963], [1.932, 10.231, 22.344], [10.028, 1.856, 21.01], [2.27, 5.241, 20.545], [4.831, 8.505, 17.22], [4.01, 0.037, 15.496], [3.374, 8.631, 22.792], [2.542, 7.056, 18.52], [7.434, 3.804, 19.907], [8.397, 9.333, 19.418], [10.016, 8.714, 24.607], [5.802, 3.642, 21.496], [1.962, 1.636, 24.269], [3.143, 1.594, 22.606], [5.379, 10.488, 16.869], [2.43, 3.449, 18.64], [9.047, 5.426, 19.182], [4.191, 3.413, 22.758], [8.749, 1.452, 22.758], [0.605, 10.472, 20.607], [9.812, 0.309, 18.897], [6.873, 4.787, 23.503], [6.078, 0.036, 21.626], [2.988, 5.279, 16.333], [9.828, 7.064, 22.722], [7.275, 7.777, 24.534], [5.999, 6.651, 23.582], [3.288, 7.934, 20.913], [9.942, 10.206, 22.467], [1.567, 3.586, 22.469], [2.043, 8.682, 24.422], [6.929, 2.193, 22.27], [3.791, 0.208, 18.34], [0.689, 6.957, 24.182], [1.786, 6.846, 22.484], [2.172, 1.734, 20.618], [6.055, 7.423, 20.675], [7.83, 2.419, 17.561], [1.955, 5.062, 24.492], [3.824, 2.039, 19.132], [7.514, 0.695, 20.139], [0.073, 3.498, 14.314], [8.76, 2.049, 19.278], [1.843, 9.348, 19.527], [8.782, 5.274, 22.724], [10.102, 3.596, 18.895], [1.061, 3.601, 20.36], [0.082, 6.487, 18.782], [1.314, 7.267, 20.22], [3.086, 5.207, 22.783], [0.574, 3.419, 24.163], [7.054, 9.311, 17.988], [8.445, 8.574, 23.129], [9.958, 1.454, 24.451], [3.734, 8.739, 18.968], [9.884, 5.022, 21.011], [5.309, 9.344, 20.083], [7.442, 10.367, 23.127], [6.428, 3.781, 18.0], [9.978, 5.245, 24.504], [4.816, 1.704, 20.9], [5.459, 8.422, 22.345], [7.466, 6.746, 22.061], [5.115, 5.67, 21.697], [4.004, 6.798, 23.844], [4.37, 0.055, 23.03], [10.18, 8.627, 20.414], [6.127, 7.444, 15.19], [6.609, 7.254, 17.459], [7.558, 8.97, 21.167], [7.748, 7.181, 19.305], [0.75, 10.304, 24.057], [5.106, 6.776, 19.032], [6.839, 10.046, 15.508], [9.324, 1.195, 15.485], [0.004, 4.195, 12.593], [7.738, 4.852, 14.802], [4.346, 6.253, 15.116], [3.061, 7.698, 14.971], [10.111, 10.351, 12.854], [2.728, 2.592, 15.172], [4.901, 3.906, 19.446], [5.176, 2.144, 17.491], [0.618, 6.872, 16.012], [8.576, 4.735, 12.259], [3.728, 9.298, 13.93], [3.511, 5.32, 18.273], [7.786, 5.294, 17.566], [5.379, 5.366, 16.948], [8.291, 7.809, 16.201]]}, "structure_after_r2SCAN": {"cell_angstrom": [10.5, 10.5, 30.0], "elements": "O O Si Si Si O O O Si O O Si O O Si O Si O Si Si O O O O O Si O Si O O O O Si O Si Si O O Si O O O O Si O O O O O O Si O O Si O O O O O O Si O Si O Si Si O O O Si Si O O O O O O O Hf O O Hf O Hf O Hf Hf O Hf O Hf Hf O O Hf O O O Hf O O O O O O Hf O O Hf O O Hf O O Hf O Hf O Hf O Hf Hf Hf O Hf O Hf O O O Hf O O O O O O O O O Hf O O Hf O O Rb Zr Rb Zr O O Rb O O Rb O Zr Zr O O O", "tags": "111000111001100110111010000111100000001000100111101011110011111010111000221111211121221112211211222122211221112111112111122122111212121122111112111111111111111111", "positions_angstrom": [[7.95, 7.75, 9.094], [8.469, 9.435, 11.102], [0.605, 6.91, 11.149], [5.177, 0.056, 7.132], [10.236, 8.836, 7.517], [8.065, 0.122, 8.831], [3.32, 3.707, 12.315], [1.171, 0.424, 10.757], [6.145, 1.039, 12.541], [1.141, 4.42, 7.911], [4.697, 5.555, 5.951], [2.611, 3.46, 10.851], [7.764, 0.874, 12.803], [2.021, 5.082, 5.546], [1.091, 3.98, 6.345], [0.979, 8.414, 11.574], [7.491, 8.669, 15.065], [6.965, 6.523, 7.094], [8.596, 9.2, 9.523], [5.789, 5.128, 9.871], [1.234, 6.46, 9.716], [5.476, 10.496, 8.694], [7.415, 5.411, 9.951], [4.266, 1.364, 6.732], [8.49, 2.088, 7.102], [3.159, 6.142, 6.077], [2.283, 10.496, 5.761], [5.148, 10.224, 10.213], [4.57, 7.656, 12.825], [3.231, 2.079, 10.337], [5.015, 6.463, 10.371], [9.384, 10.019, 6.721], [2.674, 8.983, 6.275], [4.204, 9.258, 6.852], [2.622, 1.268, 6.745], [8.585, 3.684, 6.758], [8.774, 4.814, 7.938], [2.877, 6.382, 7.664], [2.479, 0.738, 9.869], [6.706, 0.15, 6.525], [2.934, 7.616, 5.393], [1.292, 8.655, 7.106], [2.222, 10.167, 13.122], [8.154, 0.487, 7.252], [1.854, 2.555, 6.166], [9.492, 6.769, 10.953], [2.997, 4.59, 9.742], [5.406, 10.281, 13.152], [5.562, 4.053, 11.075], [9.471, 7.399, 7.325], [4.934, 3.828, 12.559], [7.084, 4.106, 6.167], [6.989, 6.869, 12.053], [8.624, 10.005, 12.573], [5.804, 1.002, 10.965], [8.25, 8.842, 13.642], [10.009, 3.853, 5.912], [5.543, 4.683, 8.314], [5.79, 8.871, 10.77], [0.976, 5.942, 12.401], [8.127, 5.982, 11.317], [5.083, 4.895, 13.763], [1.042, 9.953, 12.05], [2.164, 1.002, 8.304], [5.539, 7.483, 11.554], [2.068, 5.464, 8.727], [1.033, 3.326, 11.078], [3.526, 10.061, 10.262], [5.65, 2.476, 13.146], [8.352, 6.4, 7.957], [6.032, 5.204, 6.841], [10.206, 9.215, 9.098], [9.657, 3.549, 22.962], [2.151, 10.41, 22.343], [10.261, 2.056, 20.996], [2.464, 5.42, 20.508], [5.037, 8.685, 17.23], [4.138, 0.172, 15.496], [3.594, 8.81, 22.792], [2.751, 7.241, 18.522], [7.637, 3.948, 19.901], [8.602, 9.521, 19.422], [10.236, 8.893, 24.607], [6.026, 3.812, 21.515], [2.182, 1.815, 24.268], [3.363, 1.773, 22.605], [5.538, 10.651, 16.845], [2.621, 3.592, 18.647], [9.255, 5.612, 19.167], [4.411, 3.592, 22.758], [8.969, 1.63, 22.758], [0.816, 10.655, 20.612], [10.03, 0.49, 18.887], [7.093, 4.966, 23.503], [6.296, 0.205, 21.634], [3.155, 5.38, 16.375], [10.048, 7.243, 22.721], [7.495, 7.956, 24.533], [6.219, 6.83, 23.582], [3.508, 8.114, 20.92], [10.162, 10.385, 22.467], [1.787, 3.765, 22.469], [2.263, 8.861, 24.422], [7.15, 2.378, 22.291], [3.991, 0.375, 18.353], [0.908, 7.136, 24.182], [2.005, 7.025, 22.483], [2.397, 1.906, 20.629], [6.266, 7.594, 20.68], [8.033, 2.593, 17.552], [2.174, 5.24, 24.491], [4.03, 2.203, 19.144], [7.762, 0.873, 20.17], [0.117, 3.48, 14.283], [8.973, 2.23, 19.261], [2.052, 9.523, 19.546], [9.002, 5.453, 22.723], [10.307, 3.777, 18.883], [1.258, 3.766, 20.358], [0.285, 6.669, 18.776], [1.518, 7.455, 20.217], [3.306, 5.386, 22.783], [0.794, 3.598, 24.163], [7.278, 9.486, 17.987], [8.664, 8.753, 23.128], [10.178, 1.633, 24.45], [3.944, 8.915, 18.983], [10.081, 5.208, 20.997], [5.538, 9.519, 20.08], [7.662, 10.546, 23.126], [6.615, 3.946, 18.015], [10.198, 5.424, 24.503], [5.042, 1.878, 20.905], [5.679, 8.601, 22.345], [7.686, 6.929, 22.065], [5.332, 5.851, 21.704], [4.224, 6.976, 23.843], [4.59, 0.234, 23.03], [10.39, 8.808, 20.425], [6.262, 7.538, 15.186], [6.803, 7.418, 17.468], [7.767, 9.139, 21.169], [7.958, 7.356, 19.303], [0.97, 10.483, 24.056], [5.313, 6.942, 19.039], [6.958, 10.146, 15.478], [9.51, 1.149, 15.553], [0.023, 4.184, 12.568], [7.816, 4.718, 14.834], [4.501, 6.322, 15.129], [3.24, 7.804, 15.073], [10.177, 10.394, 12.843], [2.785, 2.731, 15.26], [5.09, 4.079, 19.454], [5.369, 2.31, 17.494], [0.767, 6.961, 15.985], [8.591, 4.749, 12.263], [3.832, 9.372, 13.966], [3.686, 5.483, 18.316], [7.969, 5.462, 17.574], [5.549, 5.524, 16.95], [8.442, 7.958, 16.178]]}, "run_times": ["melt and quench of 2 cells with the learned potential PET-MAD, 64 runs (162 atoms): 2,123 to 4,220 s each on 4 vCPUs (AMD EPYC, Intel Xeon).", "r²SCAN relaxation, 127 runs (162 atoms): 100 to 1,238 s each on 16 vCPUs (AMD EPYC, Intel Xeon).", "HSE06 single point, 4 runs (162 atoms): 411 to 592 s each on 16 vCPUs (AMD EPYC)."]}